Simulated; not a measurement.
{"formula": "NbAu8", "space_group": "I4/mmm", "property": "Mössbauer parameters", "of": {"nucleus": "197Au"}, "method": {"name": "r²SCAN", "program": "dft", "known_error": "Those of linear gold(I) were 11 to 38% too small, and those of square-planar gold(III) up to 1.9 mm/s off, most of all where the measured one is near zero."}, "notes": ["Spin–orbit coupling is left out, which can move the gradients at and beside Au. In our tests it moved some heavy elements' by next to nothing, and Bi's in Bi₂Se₃ by over half.", "Where the asymmetry is near 1, the signs and Vzz's axis say little."], "values": {"sites": {"Au1": {"isomer_shift_mm_per_s": null, "quadrupole_splitting_mm_per_s": 1.22, "Vzz_1e21_V_per_m2": 10.9, "asymmetry": 0.6, "Vzz_axis": "at right angles to c"}, "Au2": {"isomer_shift_mm_per_s": null, "quadrupole_splitting_mm_per_s": 0.45, "Vzz_1e21_V_per_m2": 3.75, "asymmetry": 0.94, "Vzz_axis": "at right angles to c"}}}, "structure": {"cell": {"a": 10.574, "c": 2.863}, "sites": [["Nb", "2a", 0, 0, 0], ["Au", "8h", 0.3352, 0.3352, 0], ["Au", "8i", 0.3339, 0, 0]], "relaxed_in": "r²SCAN", "starting_structure": "a calculated one from the Alexandria database"}, "ground_state": {"method": "r²SCAN", "program": "dft", "energy_above_hull_meV_per_atom": 73, "magnetic_order": "none"}, "notes_on_the_results": {"notes": ["The parameters are for atoms at rest. Velocities are for the γ ray of 77.3 keV. The splitting has the sign of eQVzz, for the ground level's tabulated quadrupole moment Q of +547 mb (Stone, IAEA, INDC(NDS)-0833, 2021). A site's number counts its element's sites in the structure's order.", "At Au1 the isomer shift comes out as +1.82 mm/s.", "At Au2 the isomer shift comes out as −0.92 mm/s.", "By Löwdin's projections in the DFT code, Au1's d orbitals hold 9.69 electrons, and dxy + dx²−y² − (dxz + dyz)/2 − dz² is +0.05, with z along the axis of Vzz; Au2's d orbitals hold 9.78 electrons, and dxy + dx²−y² − (dxz + dyz)/2 − dz² is −0.01, with z along the axis of Vzz. These counts move charge from anions to cations, so they compare only between sites with like neighbours, and to about 0.03 electron. A positive imbalance makes Vzz more positive, but uneven p orbitals, which aren't counted, often outweigh it.", "The isomer shift is against a source in Pt, from the density at the nucleus by a straight line that is fitted to the measured shifts of 12 sites. It misses those by nearly a fifth of their range, so the shift isn't given as a value."]}, "run_times": {"this_property": ["r²SCAN single point with electric field gradients (9 atoms, 2,560 k-points): 2.1 min on 4 vCPUs (Intel Xeon).", "r²SCAN single point with electric field gradients on a coarser k-mesh as a check (9 atoms, 1,080 k-points): 37 s on 4 vCPUs (Intel Xeon).", "r²SCAN single point (9 atoms, 648 k-points): 33 s on 4 vCPUs (AMD EPYC).", "Together these used 13 vCPU-minutes."]}}